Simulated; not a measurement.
{"series": "Te on C in 4H-SiC", "what_changes": "the dopant's concentration, and with it the shape of its ordered array", "about": "These values are gathered from the members' own records, and the series may have further members that aren't given here. A pair of members is compared in the methods that have both. The methods disagree on it if two put it in opposite orders, each by more than any stated margin, and it's otherwise too close to tell if one is within that margin. Signs are counted likewise. A percentage is null where the mean size is within the margin. Agreement between methods doesn't show that they're right.", "quantities": [{"quantity": "free electrons for each dopant, with holes negative", "methods_and_checks": ["Plane-wave PAW calculations in VASP 6.6.1 (our patched build) of ordered supercells with the undoped lattice, on r²SCAN's structures (with rVV10 in a layered host), with no spin–orbit coupling. Our own script unfolds their bands onto the host's."], "members": [{"member": "0.781% of the C sites (3.8×10²⁰ cm⁻³)", "note": "It takes the site C 2b, beside 4 Si (hexagonal). It lowers its site's symmetry to the point group m. Another site or form lies close, and the other methods might prefer it. In TASK and LAK a band edge isn't well defined. In r²SCAN other states lie between the host's edges, so the cell's own gap is narrower.", "r²SCAN": 0.0, "TASK": 0.0, "LAK": 0.0}, {"member": "1.56% of the C sites (7.6×10²⁰ cm⁻³)", "note": "It takes the site C 2b, beside 4 Si (hexagonal). It lowers its site's symmetry to the point group m. Another site or form lies close, and the other methods might prefer it. In HSE06, r²SCAN, TASK and LAK a band edge isn't well defined.", "HSE06": 0.0, "r²SCAN": 0.0, "TASK": 0.0, "LAK": 0.0}, {"member": "2.08% of the C sites (1.0×10²¹ cm⁻³)", "note": "It takes the site C 2b, beside 4 Si (hexagonal). It lowers its site's symmetry to the point group m. Another site or form lies close, and the other methods might prefer it. In HSE06, r²SCAN, TASK and LAK a band edge isn't well defined.", "HSE06": 0.0, "r²SCAN": 0.0, "TASK": 0.0, "LAK": 0.0}, {"member": "2.78% of the C sites (1.3×10²¹ cm⁻³)", "note": "It takes the site C 2b, beside 4 Si (hexagonal). It lowers its site's symmetry to the point group m. Another site or form lies close, and the other methods might prefer it. In HSE06, r²SCAN, TASK and LAK a band edge isn't well defined.", "HSE06": 0.0, "r²SCAN": 0.0, "TASK": 0.0, "LAK": 0.0}, {"member": "6.25% of the C sites (3.0×10²¹ cm⁻³)", "note": "It takes the site C 2b, beside 4 Si (hexagonal). The dopant's neighbours lie only 2.31 Å from the next dopant's, so this structure and its levels may be peculiar to this array. Another site or form lies close, and the other methods might prefer it. In HSE06, r²SCAN, TASK and LAK a band edge isn't well defined.", "HSE06": 0.0, "r²SCAN": 0.0, "TASK": 0.0, "LAK": 0.0}], "agreement": {"margin": 0.15, "all methods": {"on_each_member's_sign": {"agree": 0, "disagree": 0, "too_close_to_tell": 5}, "on_each_pair's_order": {"agree": 0, "disagree": 0, "too_close_to_tell": 10}}, "TASK against r²SCAN": {"on_each_member's_sign": {"agree": 0, "disagree": 0, "too_close_to_tell": 5}, "on_each_pair's_order": {"agree": 0, "disagree": 0, "too_close_to_tell": 10}, "mean_difference": 0.0, "mean_absolute_difference_as_percent_of_the_mean_size": null, "mean_absolute_difference_in_changes_between_members_as_percent_of_their_mean_size": null}, "LAK against r²SCAN": {"on_each_member's_sign": {"agree": 0, "disagree": 0, "too_close_to_tell": 5}, "on_each_pair's_order": {"agree": 0, "disagree": 0, "too_close_to_tell": 10}, "mean_difference": 0.0, "mean_absolute_difference_as_percent_of_the_mean_size": null, "mean_absolute_difference_in_changes_between_members_as_percent_of_their_mean_size": null}, "HSE06 against r²SCAN": {"on_each_member's_sign": {"agree": 0, "disagree": 0, "too_close_to_tell": 4}, "on_each_pair's_order": {"agree": 0, "disagree": 0, "too_close_to_tell": 6}, "mean_difference": 0.0, "mean_absolute_difference_as_percent_of_the_mean_size": null, "mean_absolute_difference_in_changes_between_members_as_percent_of_their_mean_size": null}}}, {"quantity": "the gap between the cell's own filled and empty bands, at the undoped lattice, in eV", "methods_and_checks": ["Plane-wave PAW calculations in VASP 6.6.1 (our patched build) of ordered supercells with the undoped lattice, on r²SCAN's structures (with rVV10 in a layered host), with no spin–orbit coupling. Our own script unfolds their bands onto the host's. It's over the k-points that were run, and counts the dopant's own bands. It's negative where they overlap, and isn't given where the carriers are clearly free or a band is partly filled."], "members": [{"member": "0.781% of the C sites (3.8×10²⁰ cm⁻³)", "note": "It takes the site C 2b, beside 4 Si (hexagonal). It lowers its site's symmetry to the point group m. Another site or form lies close, and the other methods might prefer it. In TASK and LAK a band edge isn't well defined. In r²SCAN other states lie between the host's edges, so the cell's own gap is narrower.", "r²SCAN": 0.357, "TASK": 0.545, "LAK": 0.564}, {"member": "1.56% of the C sites (7.6×10²⁰ cm⁻³)", "note": "It takes the site C 2b, beside 4 Si (hexagonal). It lowers its site's symmetry to the point group m. Another site or form lies close, and the other methods might prefer it. In HSE06, r²SCAN, TASK and LAK a band edge isn't well defined.", "HSE06": 0.591, "r²SCAN": 0.316, "TASK": 0.507, "LAK": 0.517}, {"member": "2.08% of the C sites (1.0×10²¹ cm⁻³)", "note": "It takes the site C 2b, beside 4 Si (hexagonal). It lowers its site's symmetry to the point group m. Another site or form lies close, and the other methods might prefer it. In HSE06, r²SCAN, TASK and LAK a band edge isn't well defined.", "HSE06": 0.601, "r²SCAN": 0.34, "TASK": 0.544, "LAK": 0.555}, {"member": "2.78% of the C sites (1.3×10²¹ cm⁻³)", "note": "It takes the site C 2b, beside 4 Si (hexagonal). It lowers its site's symmetry to the point group m. Another site or form lies close, and the other methods might prefer it. In HSE06, r²SCAN, TASK and LAK a band edge isn't well defined.", "HSE06": 0.713, "r²SCAN": 0.332, "TASK": 0.547, "LAK": 0.561}, {"member": "6.25% of the C sites (3.0×10²¹ cm⁻³)", "note": "It takes the site C 2b, beside 4 Si (hexagonal). The dopant's neighbours lie only 2.31 Å from the next dopant's, so this structure and its levels may be peculiar to this array. Another site or form lies close, and the other methods might prefer it. In HSE06, r²SCAN, TASK and LAK a band edge isn't well defined.", "HSE06": 0.894, "r²SCAN": 0.505, "TASK": 0.754, "LAK": 0.736}], "agreement": {"margin": 0.01, "all methods": {"on_each_member's_sign": {"agree": 5, "disagree": 0}, "on_each_pair's_order": {"agree": 6, "disagree": 0, "too_close_to_tell": 4}}, "TASK against r²SCAN": {"on_each_member's_sign": {"agree": 5, "disagree": 0}, "on_each_pair's_order": {"agree": 7, "disagree": 0, "too_close_to_tell": 3}, "mean_difference": 0.209, "mean_absolute_difference_as_percent_of_the_mean_size": 56.6, "mean_absolute_difference_in_changes_between_members_as_percent_of_their_mean_size": 36.2}, "LAK against r²SCAN": {"on_each_member's_sign": {"agree": 5, "disagree": 0}, "on_each_pair's_order": {"agree": 7, "disagree": 0, "too_close_to_tell": 3}, "mean_difference": 0.217, "mean_absolute_difference_as_percent_of_the_mean_size": 58.5, "mean_absolute_difference_in_changes_between_members_as_percent_of_their_mean_size": 20.3}, "HSE06 against r²SCAN": {"on_each_member's_sign": {"agree": 4, "disagree": 0}, "on_each_pair's_order": {"agree": 4, "disagree": 0, "too_close_to_tell": 2}, "mean_difference": 0.326, "mean_absolute_difference_as_percent_of_the_mean_size": 87.5, "mean_absolute_difference_in_changes_between_members_as_percent_of_their_mean_size": 85.2}}}, {"quantity": "the lattice's mean linear strain over the dopants' density, in Å³", "methods_and_checks": ["r²SCAN in VASP 6.6.1 (our patched build): the stress of an ordered supercell, relaxed at the undoped lattice, over the host's stiffness. Against measured lattices, for 17 dopants in Si, Ge, diamond, GaAs, GaSb and two oxides, the median error in the strain over the dopants' density was 0.25 Å³, or 9%, with every sign right, which passed our check. In those oxides, Nb's in SrTiO₃ was 1% too large, and Sn's in In₂O₃ 37% too small. It has no layered host."], "members": [{"member": "0.781% of the C sites (3.8×10²⁰ cm⁻³)", "note": "It takes the site C 2b, beside 4 Si (hexagonal). It lowers its site's symmetry to the point group m. Another site or form lies close, and the other methods might prefer it. In TASK and LAK a band edge isn't well defined. In r²SCAN other states lie between the host's edges, so the cell's own gap is narrower.", "r²SCAN": 7.26}, {"member": "1.56% of the C sites (7.6×10²⁰ cm⁻³)", "note": "It takes the site C 2b, beside 4 Si (hexagonal). It lowers its site's symmetry to the point group m. Another site or form lies close, and the other methods might prefer it. In HSE06, r²SCAN, TASK and LAK a band edge isn't well defined.", "r²SCAN": 7.29}, {"member": "2.08% of the C sites (1.0×10²¹ cm⁻³)", "note": "It takes the site C 2b, beside 4 Si (hexagonal). It lowers its site's symmetry to the point group m. Another site or form lies close, and the other methods might prefer it. In HSE06, r²SCAN, TASK and LAK a band edge isn't well defined.", "r²SCAN": 7.27}, {"member": "2.78% of the C sites (1.3×10²¹ cm⁻³)", "note": "It takes the site C 2b, beside 4 Si (hexagonal). It lowers its site's symmetry to the point group m. Another site or form lies close, and the other methods might prefer it. In HSE06, r²SCAN, TASK and LAK a band edge isn't well defined.", "r²SCAN": 7.3}, {"member": "6.25% of the C sites (3.0×10²¹ cm⁻³)", "note": "It takes the site C 2b, beside 4 Si (hexagonal). The dopant's neighbours lie only 2.31 Å from the next dopant's, so this structure and its levels may be peculiar to this array. Another site or form lies close, and the other methods might prefer it. In HSE06, r²SCAN, TASK and LAK a band edge isn't well defined.", "r²SCAN": 7.55}]}]}